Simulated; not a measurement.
{"formula": "Fe2Te4O11", "space_group": "P2_1/c", "property": "relaxed structure and formation energy", "method": {"name": "r²SCAN+U (U = 2.5 eV on Fe)", "program": "our DFT code", "known_error": "On oxides and halides with a U in our tests, it missed measured formation enthalpies by 0.03 eV per atom and volumes by 1% on average. Its competing phases and elements may have used one too. Put on one zero, their energies agreed within 0.13 meV per atom in nine of ten, but about one magnetic run in fifty ended in another state."}, "notes": ["The values with spin–orbit coupling rest on a further run, with no atom moved and the spins started along c. All the others leave it out. In our tests on six compounds, our DFT code and VASP differed by 0.01 eV per atom on average in the coupling's effect on the formation energy.", "The hull is built from a list of measured and predicted phases of these elements, in the same method. Most of those were relaxed by a learned potential and then loosely by DFT, which in a few left the potential's cell as it was.", "The energies of the metals with a U, and of O₂, F₂ and Cl₂, each have a shift that is fitted to measured formation enthalpies.", "A label such as Fe1 counts that element's sites, in the structure's order.", "The formation energy is relative to Fe's fitted energy, trigonal Te and O₂'s fitted energy.", "Our list of phases has no other structure of this formula, so none was compared.", "Its gap is called direct or indirect in the zone of the magnetic cell, which is twice as large as the crystal's primitive cell and folds its bands.", "In our tests on oxides, the gap in r²SCAN with a U missed measured ones by 0.5 eV on average, and was about as often too wide as too narrow.", "r²SCAN+U can choose the wrong magnetic order, or give one to a crystal that really has none."], "values": {"formation_energy_eV_per_atom": -1.319, "energy_above_hull_meV_per_atom": 0, "band_gap_eV": 2.53, "gap_is_direct": true, "least_direct_gap_eV": 2.53, "density_g_per_cm3": 5.39, "volume_Å3_per_atom": 14.47, "magnetic_order": "antiferromagnetic", "kind_of_order_is_decided_in_this_method": true, "net_moment_μB_per_formula_unit": 0.0, "formation_energy_with_spin_orbit_eV_per_atom": -1.306, "band_gap_with_spin_orbit_eV": 2.51, "dimensions_of_bonding": 3, "is_polar": false, "nearest_neighbours_Å": {"Te–O": 1.86, "Fe–O": 1.87}, "neighbours": {"Fe1": "5 O at 1.87 to 2.06 Å [1 more O at 2.78 Å]", "Fe2": "6 O at 1.94 to 2.16 Å [FeO₆ octahedron, uneven bonds, angles 78 to 98°]", "Te1, Te3 and Te4": "4 O (3 at 1.88 to 2.02 and 1 at 2.33 to 2.41 Å)", "Te2": "3 O (1 at 1.86, 1 at 1.87 and 1 at 1.94 Å) [TeO₃ trigonal pyramid]", "O1, O4, O6, O7, O9 and O10": "1 Te at 1.86 to 1.89 Å and 1 Fe at 1.87 to 2.00 Å (Te–O–Fe 109 to 140°)", "O2, O5 and O8": "2 Te (1 at 1.91 to 1.94 and 1 at 2.33 to 2.41 Å) and 1 Fe at 2.01 to 2.16 Å", "O3": "2 Fe at 2.00 and 2.15 Å and 1 Te at 2.02 Å", "O11": "2 Te at 1.95 and 1.97 Å (127° apart)"}, "shortest_distances_of_other_pairs_Å": {"Fe–Fe": 3.42}, "lowest_mixture_of_other_formulas": [{"formula": "TeO2", "space_group": "P4_32_12", "share_of_atoms": 0.529, "formation_energy_eV_per_atom": -1.155, "structure_is_from": "the Materials Project"}, {"formula": "Fe2O2(TeO3)", "space_group": "P2_1/c", "share_of_atoms": 0.471, "formation_energy_eV_per_atom": -1.498, "structure_is_from": "the Materials Project"}], "energy_above_that_mixture_meV_per_atom": -3}, "measured": ["Measured at an unlisted temperature: a = 11.880 Å, b = 6.950 Å, c = 14.130 Å and β = 123.73° (Tschermaks Mineralogische und Petrographische Mitteilungen 18, 39, 1972; COD 1538466). The relaxed volume is 1.4% larger. In the measured cell, the relaxed fractional coordinates put every atom within 0.19 Å of its measured place.", "Measured: volume 14.27 Å³/atom (diffraction)."], "structure": {"cell": {"a": 11.861, "b": 6.981, "c": 14.198, "beta": 123.17}, "sites": [["Fe", "4e", 0.1143, 0.2462, 0.3714], ["Fe", "4e", 0.285, 0.5451, 0.5986], ["Te", "4e", 0.0025, 0.2409, 0.523], ["Te", "4e", 0.2284, 0.7005, 0.3364], ["Te", "4e", 0.3753, 0.2048, 0.3653], ["Te", "4e", 0.3991, 0.1018, 0.6469], ["O", "4e", 0.0451, 0.7437, 0.2721], ["O", "4e", 0.0701, 0.0625, 0.4607], ["O", "4e", 0.0947, 0.0804, 0.9734], ["O", "4e", 0.164, 0.7231, 0.6134], ["O", "4e", 0.2063, 0.0756, 0.8228], ["O", "4e", 0.2431, 0.0653, 0.3722], ["O", "4e", 0.278, 0.7094, 0.4853], ["O", "4e", 0.2933, 0.1791, 0.2071], ["O", "4e", 0.3653, 0.1732, 0.0632], ["O", "4e", 0.4553, 0.6767, 0.7096], ["O", "4e", 0.4744, 0.5374, 0.8951]], "relaxed_in": "r²SCAN+U (U = 2.5 eV on Fe)", "before_relaxation": {"source": "a measured one from the Crystallography Open Database", "space_group": "P2_1/c", "cell": {"a": 11.88, "b": 6.95, "c": 14.13, "beta": 123.73}, "sites": [["Fe", "4e", 0.1187, 0.2498, 0.3755], ["Fe", "4e", 0.2858, 0.5474, 0.599], ["Te", "4e", 0.002, 0.243, 0.5238], ["Te", "4e", 0.229, 0.7031, 0.3366], ["Te", "4e", 0.3752, 0.2056, 0.3666], ["Te", "4e", 0.3958, 0.0976, 0.6438], ["O", "4e", 0.0522, 0.7454, 0.2717], ["O", "4e", 0.0704, 0.0522, 0.4686], ["O", "4e", 0.0942, 0.0761, 0.9693], ["O", "4e", 0.1797, 0.7201, 0.6173], ["O", "4e", 0.2011, 0.0879, 0.8215], ["O", "4e", 0.2449, 0.0557, 0.3757], ["O", "4e", 0.2723, 0.7202, 0.4837], ["O", "4e", 0.2915, 0.1824, 0.2075], ["O", "4e", 0.3587, 0.1784, 0.0668], ["O", "4e", 0.4588, 0.6847, 0.7159], ["O", "4e", 0.4641, 0.5488, 0.8998]]}}, "notes_on_the_results": {"notes": ["DFT reaches this structure both by itself and after a learned potential has taken the relaxation's first steps. No distortion of lower symmetry was looked for, except any that an order of spins or orbitals brings, so the crystal may be unstable against one.", "Through its 5 O, Fe1 shares edges with 2 Te, and corners with 1 Fe (Fe–O–Fe 111°) and 3 Te. Through its 6 O, Fe2 shares an edge with 1 Te, and corners with 1 Fe (Fe–O–Fe 111°) and 5 Te. Through its 3 to 4 O, each Te shares edges with 0 to 1 Fe and 0 to 1 Te, and corners with 1 to 3 Fe and 0 to 3 Te (Te–O–Te 109 to 127°).", "The relaxed crystal is itself among the listed phases, one from the Materials Project, and the Materials Project or the COD lists a sample in its space group.", "Occupations of the d shells' natural orbitals, out of 1 for each spin, with U = 2.5 eV on Fe: Fe1, majority 1.00 × 2, 0.99 × 3 and minority 0.25, 0.21, 0.16, 0.11, 0.06; Fe2, majority 1.00 × 3, 0.99 × 2 and minority 0.25, 0.23, 0.11, 0.09, 0.08."]}, "run_times": {"relaxation_and_ground_state": ["The learned potential PET-OMat, first guess at the structure, which DFT may not use (68 atoms): 15 s on 4 vCPUs (AMD EPYC).", "Our DFT code, r²SCAN+U single point, 62 runs: from 12 s (68 atoms, 12 k-points, light settings) to 4.6 min (136 atoms, 24 k-points, spin-polarised) on 16 vCPUs (AMD EPYC), summing to 50 min.", "Our DFT code, r²SCAN+U relaxation, 3 runs (spin-polarised): from 55 s (68 atoms, 9 k-points, 8 steps) to 4.1 min (136 atoms, 6 k-points, 6 steps) on 16 vCPUs (AMD EPYC), summing to 6.1 min.", "Our DFT code, r²SCAN+U single point with band energies, 7 runs (136 atoms, spin-polarised): from 2.7 min (4 k-points, bands at 15 k-points) to 8.5 min (24 k-points, bands at 39 k-points) on 16 vCPUs (AMD EPYC), summing to 40 min.", "Our DFT code, r²SCAN+U+SOC single point with band energies (136 atoms, 4 k-points, bands at 15 k-points): 2.5 h on 32 vCPUs (AMD EPYC).", "Together these used 104 vCPU-hours."]}}